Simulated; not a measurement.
{"material": "amorphous Ta₀.₉Pr₀.₁O₂.₄ on Si", "family": "amorphous insulators on silicon, germanium and other cubic channels", "design": {"channel": "Si", "host": "Ta", "guest": "Pr", "share": 0.1, "nitrogen": 0}, "what": "one periodic stack of amorphous Ta₀.₉Pr₀.₁O₂.₄ and Si(001), with two interfaces", "formula": "Pr3Ta27O88Si88", "method": "A stack is periodic, with two abrupt interfaces on Si(001), and has no native oxide, interlayer, hydrogen or fixed charge. The insulator has just enough extra anions to take the electrons of the faces' cut bonds. The insulator was melted and quenched between the faces by the learned potential PET-MAD, with every mass set to 25 u, under restraints that keep the channel whole, its back bonds free of anions, the anions apart and the film unpolarised. Then r²SCAN relaxed it for up to about eight steps at one k-point, with the channel's inner planes held, and lined up the two sides by the potentials at their atoms. The insulator's edges are medians over 6 cells of the glass alone, which PET-MAD quenched and r²SCAN relaxed. They are from PBE0 with 1/ε∞ of exact exchange, in one snapshot of PET-MAD's zero-point and 300 K vibrations. The channel's edges are HSE06's at r²SCAN's lattice, with the valence edge raised as spin–orbit coupling raises r²SCAN's. The code is our DFT code, but for the channel's lattice and spin–orbit shift and the glass's ε∞, which are VASP's.", "check_against_measurements": {"summary": "This method failed its check, against internal photoemission from one group on 12 channels and photoemission from seven groups on silicon. Between channels, a change in the insulator's conduction edge over the channel's valence edge was 0.68 eV off (root mean square), where 0.5 was allowed and predicting no change gives 0.70. A change of insulator was 0.69 eV off for electrons, against 0.64, and 0.87 for holes, against 0.92. Without silica, both were about twice as far off as predicting no change. Against internal photoemission, the conduction edges of insulators other than silica lay 0.5 eV too low on silicon, on average, and 0.5 eV too high on germanium. Barriers for holes were 0.7 eV too high on average, and Al₂O₃'s and HfO₂'s on silicon 0.9 to 2.3 eV too high. Nine of the alloy channels weren't compared, SiGe among them. The channel's gap, which the barrier for electrons subtracts, is unchecked, as are the density, the permittivity and the bonds.", "properties": {}}, "known_limit": "Where our DFT code holds a lanthanide's 4f shell in the core, it uses pslibrary's PAW files with an added f projector. That projector was set by agreement with VASP, so a repeat in VASP isn't wholly independent.", "caveats": ["The potential feels no long-range field, and it sets where the ions near the interface end up, and so the interface's dipole. Melting eight pairs again in r²SCAN moved their mean barriers by up to 0.7 eV, and the standard errors leave that out.", "A stack has a gap if r²SCAN gives it over 0.3 eV at its one k-point. The others are averaged in, and the mean is unsound if they are the majority.", "The learned potential treated Pr as La. DFT has Pr with its 4f shell in the core, so the edges leave out any 4f levels.", "By our own rule, a cell is partly crystallised if its cations' strongest Bragg peak is over half a perfect crystal's. Glassy ones have 0.15 to 0.4 of it, and some lie between.", "The hybrid's gaps of these glasses can miss those of real films by about 2 eV either way. Silica's is 9.9 eV against a measured 8.9 (Afanas'ev and Stesmans, 2000)."], "against_photoemission": "This very pair wasn't compared. In the check's Ta₂O₅ on Si, the barrier for holes is 0.53 eV above one group's measured value. This design may miss by another amount.", "this_stack": {"electron_barrier_ev": 0.219, "hole_barrier_ev": 4.245, "r2scan_gap_at_one_k_point_ev": 0.358}, "mean_of_all_stacks": {"electron_barrier_ev": 0.702, "hole_barrier_ev": 3.762, "percent_with_a_gap": 80.0}, "partly_crystallised": false, "strongest_bragg_peak_of_the_cations": 0.297, "mean_atom_of_the_channel_faces": {"bonds_to_insulator_anions": 2.062, "bonds_to_insulator_cations": 0.0, "bonds_along_the_face": 0.0, "share_with_under_four_bonds": 0.0}, "largest_force_left_ev_angstrom": 0.441, "quench_ps": 13.8, "structure_from_learned_potential": {"lattice_angstrom": [[10.88, 0.0, 0.0], [0.0, 10.88, 0.0], [0.0, 0.0, 32.98]], "sites_fractional": [["Si", 0.9957, 0.9693, 0.4156], ["Si", 0.2754, 0.2758, 0.408], ["Si", 0.0086, 0.5259, 0.4065], ["Si", 0.2239, 0.7202, 0.4111], ["Si", 0.4987, 0.0347, 0.4145], ["Si", 0.7141, 0.2315, 0.4128], ["Si", 0.4873, 0.4707, 0.4093], ["Si", 0.7838, 0.7689, 0.4117], ["Si", 0.1219, 0.3769, 0.371], ["Si", 0.3759, 0.133, 0.3665], ["Si", 0.128, 0.8704, 0.3699], ["Si", 0.3774, 0.6218, 0.3727], ["Si", 0.6229, 0.3676, 0.3663], ["Si", 0.8768, 0.1225, 0.3783], ["Si", 0.6196, 0.8781, 0.3784], ["Si", 0.8764, 0.6354, 0.3648], ["Si", 0.9963, 0.2461, 0.3323], ["Si", 0.2499, 0.9999, 0.3297], ["Si", 0.0049, 0.7551, 0.3266], ["Si", 0.2504, 0.5006, 0.33], ["Si", 0.5003, 0.2496, 0.3257], ["Si", 0.7489, 0.9999, 0.3337], ["Si", 0.5019, 0.7524, 0.3328], ["Si", 0.7496, 0.5004, 0.3289], ["Si", 0.125, 0.125, 0.2886], ["Si", 0.375, 0.375, 0.2886], ["Si", 0.125, 0.625, 0.2886], ["Si", 0.375, 0.875, 0.2886], ["Si", 0.625, 0.125, 0.2886], ["Si", 0.875, 0.375, 0.2886], ["Si", 0.625, 0.625, 0.2886], ["Si", 0.875, 0.875, 0.2886], ["Si", 0.0, 0.0, 0.2474], ["Si", 0.25, 0.25, 0.2474], ["Si", 0.0, 0.5, 0.2474], ["Si", 0.25, 0.75, 0.2474], ["Si", 0.5, 0.0, 0.2474], ["Si", 0.75, 0.25, 0.2474], ["Si", 0.5, 0.5, 0.2474], ["Si", 0.75, 0.75, 0.2474], ["Si", 0.125, 0.375, 0.2062], ["Si", 0.375, 0.125, 0.2062], ["Si", 0.125, 0.875, 0.2062], ["Si", 0.375, 0.625, 0.2062], ["Si", 0.625, 0.375, 0.2062], ["Si", 0.875, 0.125, 0.2062], ["Si", 0.625, 0.875, 0.2062], ["Si", 0.875, 0.625, 0.2062], ["Si", 0.0, 0.25, 0.1649], ["Si", 0.25, 0.0, 0.1649], ["Si", 0.0, 0.75, 0.1649], ["Si", 0.25, 0.5, 0.1649], ["Si", 0.5, 0.25, 0.1649], ["Si", 0.75, 0.0, 0.1649], ["Si", 0.5, 0.75, 0.1649], ["Si", 0.75, 0.5, 0.1649], ["Si", 0.125, 0.125, 0.1237], ["Si", 0.375, 0.375, 0.1237], ["Si", 0.125, 0.625, 0.1237], ["Si", 0.375, 0.875, 0.1237], ["Si", 0.625, 0.125, 0.1237], ["Si", 0.875, 0.375, 0.1237], ["Si", 0.625, 0.625, 0.1237], ["Si", 0.875, 0.875, 0.1237], ["Si", 0.9986, 0.9985, 0.0831], ["Si", 0.2526, 0.253, 0.0807], ["Si", 0.0013, 0.4976, 0.0814], ["Si", 0.2505, 0.7521, 0.0826], ["Si", 0.4991, 0.9969, 0.0799], ["Si", 0.7541, 0.2512, 0.0842], ["Si", 0.5002, 0.5004, 0.0817], ["Si", 0.7496, 0.7543, 0.0817], ["Si", 0.1327, 0.3811, 0.0378], ["Si", 0.3788, 0.1284, 0.038], ["Si", 0.1234, 0.8772, 0.0413], ["Si", 0.3794, 0.6339, 0.0429], ["Si", 0.6382, 0.3779, 0.0425], ["Si", 0.8815, 0.1317, 0.0436], ["Si", 0.6279, 0.8751, 0.0365], ["Si", 0.8778, 0.6296, 0.042], ["Si", 0.022, 0.2325, 0.9997], ["Si", 0.2234, 0.0236, 0.0007], ["Si", 0.0221, 0.7305, 0.9999], ["Si", 0.2413, 0.5365, 0.9996], ["Si", 0.537, 0.2361, 0.0022], ["Si", 0.7406, 0.033, 0.0007], ["Si", 0.5888, 0.7472, 0.9787], ["Si", 0.7386, 0.5249, 0.0001], ["Ta", 0.3836, 0.5106, 0.5525], ["O", 0.7251, 0.9053, 0.7089], ["O", 0.1022, 0.4887, 0.7412], ["O", 0.2506, 0.5776, 0.6622], ["O", 0.8898, 0.4257, 0.878], ["O", 0.6058, 0.483, 0.6633], ["Ta", 0.458, 0.2374, 0.7182], ["Ta", 0.8893, 0.226, 0.7607], ["Ta", 0.8014, 0.5692, 0.663], ["O", 0.5599, 0.4094, 0.8215], ["O", 0.611, 0.6, 0.9871], ["O", 0.256, 0.9256, 0.7638], ["O", 0.8857, 0.8708, 0.4274], ["O", 0.2865, 0.685, 0.5751], ["O", 0.2266, 0.194, 0.4451], ["O", 0.9512, 0.9607, 0.8949], ["Ta", 0.1246, 0.6449, 0.7597], ["O", 0.1364, 0.6681, 0.8174], ["O", 0.9983, 0.0011, 0.6364], ["O", 0.7149, 0.9517, 0.8852], ["O", 0.5136, 0.8365, 0.7444], ["O", 0.9188, 0.4874, 0.4441], ["O", 0.6747, 0.9103, 0.8022], ["O", 0.4996, 0.3234, 0.9633], ["O", 0.4245, 0.8965, 0.8207], ["O", 0.4553, 0.9685, 0.8971], ["O", 0.783, 0.3615, 0.7731], ["O", 0.2635, 0.036, 0.5926], ["Ta", 0.3842, 0.8, 0.7769], ["O", 0.5046, 0.0809, 0.7374], ["O", 0.5565, 0.3376, 0.7469], ["Ta", 0.6544, 0.512, 0.5639], ["O", 0.4079, 0.6512, 0.8103], ["O", 0.6344, 0.1324, 0.9852], ["O", 0.5491, 0.2116, 0.6686], ["Ta", 0.2061, 0.6001, 0.8653], ["Ta", 0.9085, 0.5513, 0.9112], ["O", 0.4485, 0.7113, 0.6545], ["Ta", 0.4426, 0.4344, 0.9242], ["O", 0.9484, 0.2771, 0.9606], ["Ta", 0.8433, 0.8586, 0.9203], ["O", 0.0869, 0.9972, 0.455], ["O", 0.6614, 0.3527, 0.5953], ["Pr", 0.929, 0.8972, 0.6974], ["O", 0.2195, 0.158, 0.8083], ["Pr", 0.8851, 0.1689, 0.9069], ["O", 0.2767, 0.6941, 0.7403], ["O", 0.4161, 0.3018, 0.8872], ["O", 0.124, 0.1265, 0.9856], ["Pr", 0.1161, 0.3827, 0.6805], ["O", 0.2028, 0.8513, 0.6457], ["O", 0.5091, 0.565, 0.7325], ["Ta", 0.3572, 0.8567, 0.9222], ["Ta", 0.5576, 0.2668, 0.8545], ["Ta", 0.5255, 0.3348, 0.6279], ["O", 0.2673, 0.9502, 0.9587], ["Ta", 0.2417, 0.0458, 0.4785], ["O", 0.6901, 0.2551, 0.8856], ["Ta", 0.2331, 0.7406, 0.5121], ["O", 0.7449, 0.3237, 0.4507], ["O", 0.236, 0.1586, 0.5228], ["O", 0.1886, 0.0586, 0.6948], ["O", 0.5803, 0.5089, 0.8995], ["O", 0.4292, 0.2283, 0.5945], ["Ta", 0.1273, 0.2731, 0.8382], ["Ta", 0.1941, 0.081, 0.755], ["Ta", 0.2913, 0.7135, 0.6315], ["O", 0.5525, 0.1108, 0.8316], ["O", 0.3791, 0.3751, 0.424], ["Ta", 0.4524, 0.5465, 0.6809], ["O", 0.0798, 0.7111, 0.5144], ["O", 0.7547, 0.5481, 0.7211], ["O", 0.2582, 0.7639, 0.8876], ["O", 0.8457, 0.6961, 0.889], ["O", 0.7602, 0.5099, 0.5184], ["O", 0.1319, 0.6334, 0.9862], ["O", 0.9575, 0.2733, 0.7133], ["O", 0.66, 0.6054, 0.8041], ["O", 0.1604, 0.2186, 0.6244], ["O", 0.5642, 0.7546, 0.8658], ["O", 0.255, 0.9167, 0.5177], ["O", 0.0957, 0.2116, 0.8869], ["O", 0.8175, 0.5052, 0.958], ["O", 0.4307, 0.4817, 0.6133], ["O", 0.31, 0.493, 0.9568], ["O", 0.3981, 0.0134, 0.452], ["O", 0.9403, 0.4778, 0.6577], ["O", 0.261, 0.3848, 0.5628], ["Ta", 0.5812, 0.9361, 0.8515], ["O", 0.3872, 0.3778, 0.6818], ["O", 0.291, 0.2262, 0.7361], ["Ta", 0.5363, 0.5983, 0.8467], ["O", 0.6919, 0.7942, 0.9484], ["O", 0.765, 0.1069, 0.7536], ["O", 0.9562, 0.7706, 0.9577], ["O", 0.8195, 0.0005, 0.9599], ["O", 0.0854, 0.5742, 0.9035], ["Ta", 0.6588, 0.4832, 0.7629], ["Ta", 0.2669, 0.2106, 0.5769], ["O", 0.8593, 0.7237, 0.6649], ["O", 0.3218, 0.5826, 0.5054], ["O", 0.5793, 0.5074, 0.4466], ["Ta", 0.7511, 0.4994, 0.462], ["O", 0.266, 0.7736, 0.4546], ["O", 0.0115, 0.7485, 0.7384], ["O", 0.1168, 0.6192, 0.4213], ["O", 0.5141, 0.414, 0.5363], ["O", 0.4544, 0.7542, 0.954], ["O", 0.9781, 0.2583, 0.8109], ["O", 0.1879, 0.4357, 0.841], ["O", 0.5346, 0.6303, 0.5595], ["Ta", 0.6407, 0.9736, 0.7501], ["O", 0.7531, 0.6724, 0.4482], ["Ta", 0.16, 0.0325, 0.6394], ["O", 0.7483, 0.5779, 0.6064], ["O", 0.3708, 0.5473, 0.8787], ["O", 0.6106, 0.1296, 0.4277], ["O", 0.024, 0.0773, 0.7568]]}, "structure_after_r2scan": {"lattice_angstrom": [[10.88, 0.0, 0.0], [0.0, 10.88, 0.0], [0.0, 0.0, 32.98]], "sites_fractional": [["Si", 0.9903, 0.9647, 0.4149], ["Si", 0.2743, 0.2755, 0.4082], ["Si", 0.0027, 0.5249, 0.4085], ["Si", 0.2202, 0.7139, 0.4102], ["Si", 0.4965, 0.0348, 0.4148], ["Si", 0.7105, 0.2302, 0.4138], ["Si", 0.4851, 0.4679, 0.4093], ["Si", 0.7799, 0.7668, 0.413], ["Si", 0.1175, 0.3762, 0.3727], ["Si", 0.3739, 0.1321, 0.3669], ["Si", 0.1255, 0.8676, 0.3702], ["Si", 0.3761, 0.6191, 0.3727], ["Si", 0.6218, 0.3656, 0.3668], ["Si", 0.8739, 0.1218, 0.3793], ["Si", 0.6171, 0.877, 0.3795], ["Si", 0.873, 0.6341, 0.3661], ["Si", 0.9951, 0.2451, 0.3326], ["Si", 0.2483, 0.9983, 0.3297], ["Si", 0.0022, 0.7521, 0.3268], ["Si", 0.2477, 0.4979, 0.3304], ["Si", 0.4988, 0.2483, 0.3257], ["Si", 0.7474, 0.9986, 0.3342], ["Si", 0.5007, 0.7513, 0.3328], ["Si", 0.7483, 0.499, 0.3291], ["Si", 0.125, 0.125, 0.2886], ["Si", 0.375, 0.375, 0.2886], ["Si", 0.125, 0.625, 0.2886], ["Si", 0.375, 0.875, 0.2886], ["Si", 0.625, 0.125, 0.2886], ["Si", 0.875, 0.375, 0.2886], ["Si", 0.625, 0.625, 0.2886], ["Si", 0.875, 0.875, 0.2886], ["Si", 0.0, 0.0, 0.2474], ["Si", 0.25, 0.25, 0.2474], ["Si", 0.0, 0.5, 0.2474], ["Si", 0.25, 0.75, 0.2474], ["Si", 0.5, 0.0, 0.2474], ["Si", 0.75, 0.25, 0.2474], ["Si", 0.5, 0.5, 0.2474], ["Si", 0.75, 0.75, 0.2474], ["Si", 0.125, 0.375, 0.2062], ["Si", 0.375, 0.125, 0.2062], ["Si", 0.125, 0.875, 0.2062], ["Si", 0.375, 0.625, 0.2062], ["Si", 0.625, 0.375, 0.2062], ["Si", 0.875, 0.125, 0.2062], ["Si", 0.625, 0.875, 0.2062], ["Si", 0.875, 0.625, 0.2062], ["Si", 0.0, 0.25, 0.1649], ["Si", 0.25, 0.0, 0.1649], ["Si", 0.0, 0.75, 0.1649], ["Si", 0.25, 0.5, 0.1649], ["Si", 0.5, 0.25, 0.1649], ["Si", 0.75, 0.0, 0.1649], ["Si", 0.5, 0.75, 0.1649], ["Si", 0.75, 0.5, 0.1649], ["Si", 0.125, 0.125, 0.1237], ["Si", 0.375, 0.375, 0.1237], ["Si", 0.125, 0.625, 0.1237], ["Si", 0.375, 0.875, 0.1237], ["Si", 0.625, 0.125, 0.1237], ["Si", 0.875, 0.375, 0.1237], ["Si", 0.625, 0.625, 0.1237], ["Si", 0.875, 0.875, 0.1237], ["Si", 0.0002, 0.9967, 0.0835], ["Si", 0.2519, 0.2521, 0.0814], ["Si", 0.002, 0.4961, 0.082], ["Si", 0.2535, 0.7474, 0.0824], ["Si", 0.4998, 0.9958, 0.0802], ["Si", 0.7556, 0.2497, 0.0845], ["Si", 0.499, 0.5023, 0.0814], ["Si", 0.7506, 0.7524, 0.082], ["Si", 0.1307, 0.3787, 0.0385], ["Si", 0.3795, 0.1288, 0.0391], ["Si", 0.1247, 0.8743, 0.0417], ["Si", 0.3914, 0.6433, 0.0401], ["Si", 0.6423, 0.3801, 0.0433], ["Si", 0.883, 0.1297, 0.0442], ["Si", 0.6315, 0.8752, 0.0374], ["Si", 0.8794, 0.6278, 0.0424], ["Si", 0.02, 0.2307, 0.0007], ["Si", 0.2237, 0.0241, 0.0028], ["Si", 0.0225, 0.7273, 0.0004], ["Si", 0.2421, 0.5354, 0.0041], ["Si", 0.5408, 0.2357, 0.0049], ["Si", 0.7421, 0.0312, 0.0025], ["Si", 0.5877, 0.7445, 0.9822], ["Si", 0.7472, 0.5216, 0.9987], ["Ta", 0.351, 0.5098, 0.561], ["O", 0.6679, 0.8949, 0.707], ["O", 0.0642, 0.5035, 0.7484], ["O", 0.1476, 0.5787, 0.6575], ["O", 0.9266, 0.4319, 0.8718], ["O", 0.5933, 0.5125, 0.6665], ["Ta", 0.4091, 0.2478, 0.7185], ["Ta", 0.851, 0.2036, 0.77], ["Ta", 0.7801, 0.5623, 0.6689], ["O", 0.5368, 0.4083, 0.8243], ["O", 0.6196, 0.5961, 0.9862], ["O", 0.2172, 0.9532, 0.7744], ["O", 0.883, 0.8671, 0.4296], ["O", 0.2621, 0.6675, 0.5812], ["O", 0.2272, 0.1949, 0.4466], ["O", 0.9491, 0.9557, 0.8971], ["Ta", 0.0895, 0.6627, 0.7635], ["O", 0.1348, 0.7097, 0.8183], ["O", 0.9328, 0.0048, 0.6393], ["O", 0.7149, 0.9394, 0.8827], ["O", 0.4557, 0.8453, 0.7498], ["O", 0.9132, 0.4885, 0.4469], ["O", 0.6422, 0.907, 0.7995], ["O", 0.5056, 0.3256, 0.966], ["O", 0.4024, 0.9017, 0.8271], ["O", 0.4643, 0.9751, 0.9008], ["O", 0.7467, 0.3438, 0.7772], ["O", 0.1795, 0.0282, 0.5906], ["Ta", 0.3325, 0.8152, 0.7853], ["O", 0.4689, 0.0918, 0.735], ["O", 0.5206, 0.3404, 0.7472], ["Ta", 0.6439, 0.5016, 0.5709], ["O", 0.3709, 0.6577, 0.8185], ["O", 0.6364, 0.1319, 0.987], ["O", 0.476, 0.2349, 0.6654], ["Ta", 0.2105, 0.6136, 0.8614], ["Ta", 0.9201, 0.5575, 0.9094], ["O", 0.3794, 0.696, 0.6637], ["Ta", 0.4373, 0.431, 0.9279], ["O", 0.9435, 0.2675, 0.961], ["Ta", 0.8386, 0.853, 0.9215], ["O", 0.0844, 0.9933, 0.4543], ["O", 0.6513, 0.3458, 0.6032], ["Pr", 0.88, 0.9057, 0.7035], ["O", 0.1407, 0.2084, 0.8018], ["Pr", 0.8794, 0.1573, 0.9076], ["O", 0.2392, 0.7107, 0.7425], ["O", 0.4181, 0.2924, 0.8926], ["O", 0.1231, 0.1248, 0.9872], ["Pr", 0.0938, 0.383, 0.691], ["O", 0.1492, 0.855, 0.6471], ["O", 0.4951, 0.5738, 0.7392], ["Ta", 0.3623, 0.8618, 0.9245], ["Ta", 0.5531, 0.2658, 0.8573], ["Ta", 0.4866, 0.3098, 0.6134], ["O", 0.2705, 0.9529, 0.9608], ["Ta", 0.2358, 0.0451, 0.4775], ["O", 0.691, 0.26, 0.8865], ["Ta", 0.2318, 0.7411, 0.5102], ["O", 0.7401, 0.324, 0.4516], ["O", 0.2091, 0.1545, 0.5231], ["O", 0.0997, 0.0378, 0.7004], ["O", 0.5696, 0.5142, 0.9012], ["O", 0.3922, 0.1793, 0.5893], ["Ta", 0.0578, 0.313, 0.8408], ["Ta", 0.1282, 0.0902, 0.7581], ["Ta", 0.2274, 0.7066, 0.6367], ["O", 0.5484, 0.1105, 0.8338], ["O", 0.3778, 0.3732, 0.4254], ["Ta", 0.4401, 0.5462, 0.6874], ["O", 0.0762, 0.717, 0.5125], ["O", 0.7372, 0.537, 0.7275], ["O", 0.2652, 0.7668, 0.8904], ["O", 0.8437, 0.6921, 0.8875], ["O", 0.7332, 0.4987, 0.5217], ["O", 0.1317, 0.6293, 0.9881], ["O", 0.9643, 0.2562, 0.7327], ["O", 0.6379, 0.6017, 0.8078], ["O", 0.1327, 0.2127, 0.6318], ["O", 0.5481, 0.7549, 0.8676], ["O", 0.258, 0.9137, 0.5176], ["O", 0.0857, 0.233, 0.886], ["O", 0.8282, 0.5052, 0.9557], ["O", 0.3979, 0.4533, 0.6249], ["O", 0.3061, 0.484, 0.9606], ["O", 0.3941, 0.011, 0.4522], ["O", 0.904, 0.4519, 0.6663], ["O", 0.2359, 0.3767, 0.5691], ["Ta", 0.5719, 0.9345, 0.8525], ["O", 0.3317, 0.4136, 0.6999], ["O", 0.2394, 0.2118, 0.7282], ["Ta", 0.5162, 0.5971, 0.8501], ["O", 0.691, 0.7917, 0.9502], ["O", 0.7277, 0.0952, 0.7501], ["O", 0.9533, 0.7575, 0.9568], ["O", 0.816, 0.9978, 0.9599], ["O", 0.091, 0.5932, 0.9025], ["Ta", 0.6318, 0.4764, 0.7669], ["Ta", 0.2247, 0.1939, 0.5781], ["O", 0.8427, 0.7154, 0.6726], ["O", 0.3151, 0.5737, 0.5113], ["O", 0.574, 0.5055, 0.4477], ["Ta", 0.7438, 0.4985, 0.4644], ["O", 0.2697, 0.7625, 0.4543], ["O", 0.9747, 0.7675, 0.7445], ["O", 0.1121, 0.6173, 0.4237], ["O", 0.4842, 0.3892, 0.5549], ["O", 0.4571, 0.7563, 0.9554], ["O", 0.9061, 0.2259, 0.8249], ["O", 0.1561, 0.462, 0.8367], ["O", 0.5113, 0.6095, 0.569], ["Ta", 0.5925, 0.9708, 0.7483], ["O", 0.7471, 0.6713, 0.4502], ["Ta", 0.0942, 0.0313, 0.6426], ["O", 0.7445, 0.5739, 0.6083], ["O", 0.3575, 0.5311, 0.8803], ["O", 0.6059, 0.1306, 0.43], ["O", 0.9644, 0.0455, 0.7685]]}, "definitions": "The barrier for holes is the channel's valence edge less the insulator's, and that for electrons is the insulator's conduction edge less the channel's. By our own rule, the glass's valence edge passes over one filled level for every 20 anions, which in oxides usually puts it 0.2 to 0.7 eV under the highest, and with nitrogen can put it further. Its conduction edge passes over up to as many empty levels that are spread over fewer than ten atoms.", "run_times": ["r²SCAN and HSE06 on the channel's crystal in our DFT code (8 atoms): 26 s on 16 vCPUs (Intel Xeon).", "melt, quench and vibrations of the glass with PET-MAD, 6 runs (102 atoms): 1,433 to 1,548 s each on 4 vCPUs (AMD EPYC).", "r²SCAN relaxation of the glass in our DFT code, 6 runs (102 atoms): 159 to 474 s each on 16 vCPUs (AMD EPYC, Intel Xeon).", "levels of the glass in our DFT code, once with HSE06 and twice with dielectric-dependent PBE0, 6 runs (102 atoms): 271 to 498 s each on 16 vCPUs (AMD EPYC).", "melt and quench of the insulator on the channel with PET-MAD, 10 runs (206 atoms): 801 to 2,686 s each on 16 vCPUs (AMD EPYC, Intel Xeon).", "r²SCAN relaxation of the stack in our DFT code, 10 runs (206 atoms): 168 to 397 s each on 16 vCPUs (Intel Xeon)."]}